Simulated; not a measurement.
{"formula": "Mg2Rh5Si2As", "space_group": "P4/mbm", "property": "Bader charges", "method": {"name": "r²SCAN, with Bader's analysis of the density", "program": "our DFT code", "known_error": "In our tests on over 100 crystals, our DFT code's and VASP's mean charges of an element differed by 0.01 e in the median, and by about 0.3 e at most, in perchlorates, where our DFT code's match a calculation with all the electrons."}, "notes": ["Sites are numbered by element in the order of the structure's list, and are given only where an element's atoms differ by 0.05 e or more.", "A Bader charge is not an oxidation state: in a salt it's usually smaller, and in an alloy it also counts how the atoms share the space.", "Our own script averages the atoms' charges, and gives any maximum of the density on a bond between two like atoms of a non-metal or metalloid to those atoms.", "Electrons between the atoms, as in an electride, count as an atom's unless the density has a maximum there."], "structure": {"cell": {"a": 9.373, "c": 3.344}, "sites": [["Mg", "4g", 0.1705, 0.6705, 0], ["Rh", "2c", 0, 0.5, 0.5], ["Rh", "8j", 0.075, 0.2047, 0.5], ["Si", "4g", 0.3712, 0.8712, 0], ["As", "2a", 0, 0, 0]], "relaxed_in": "r²SCAN", "starting_structure": "a calculated one from the Alexandria database"}, "values": {"mean_charges_e": {"Mg": 1.65, "Rh": -0.95, "Si": 0.81, "As": -0.16}, "charges_of_unlike_sites_e": {"Rh1": -1.24, "Rh2": -0.88}, "mean_basin_volumes_Å3": {"Mg": 5.7, "Rh": 19.6, "Si": 10.5, "As": 16.5}}, "ground_state": {"method": "r²SCAN", "program": "our DFT code", "energy_above_hull_meV_per_atom": 82, "magnetic_order": "none"}, "run_times": {"this_property": ["Our DFT code, r²SCAN single point with Bader charges (20 atoms, 288 k-points): 35 s on 16 vCPUs (Intel Xeon)."]}}